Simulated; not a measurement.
{"property": "XPS core-level shifts at a defect", "host": "zinc-blende GaAs", "formula": "GaAs", "space_group": "F-43m", "defect": "Hf on a site of Ga", "symbol": "Hf_Ga(+1)", "charge": 1, "series": ["Core-level shifts of the host's atoms around a guest on a site of Ga in zinc-blende GaAs"], "method": "Every value is calculated by DFT, and not measured, in the plane-wave PAW program VASP 6.6.1. The cell has 216 sites, on a lattice from r²SCAN in our DFT code, with one mean-value k-point, a cutoff of 410 eV, a finer grid for the density than usual and the PAW files As_GW, Ga_GW and Hf_sv_GW. The Ga that gets a hole has Ga_d_GW instead, whose d shell is in the valence, both with the hole and without, but not in the relaxation or the table of atoms. The start is the lowest state of this charge in an earlier search of many sites, shapes and spins, in r²SCAN and HSE06. Its relaxation is in the meta-GGA r²SCAN, as a closed shell. That state's bonds, charges and core levels are used to choose at most three atoms, within 5.5 Å of the defect. On that structure, r²SCAN, the screened hybrid HSE06 and the GGA PBEsol give each one's binding energy as the difference of two total energies (ΔSCF), without and with a whole core hole. Its electron leaves the cell, the valence electrons relax, and the atoms and the other core electrons are held. The hole has no spin, and there is no spin–orbit coupling. Such an energy holds a constant of the PAW file, so only its shift is given, from a reference in the same supercell. Our own code aligns each cell with the perfect one by its far atoms' core levels, and takes out the potential of a charged defect's images, as Kumagai and Oba's point charges (Phys. Rev. B 89, 195205) in the crystal's calculated static permittivity. Bader charges are from critic2, with the smooth valence density summed in the whole density's basins, so they can differ from all-electron ones. The warm-ups start from neutral atoms' density, which in a charged cell draws a harmless warning from VASP's mixer (BRMIX).", "definitions": "A positive shift is to a higher binding energy. It's that between two peaks of one sample, with one Fermi level, in the limit of few defects. A defect that moves the Fermi level also moves all the peaks together, which isn't counted. A charged defect's own potential is counted, with no screening by free carriers or by a nearby defect of the other sign. The initial-state part is from the Kohn–Sham core level in the ground state, and the screening part is the rest, which is negative where the electrons screen the hole better than at the reference. The final state is the one that an SCF with a closed shell reached, and there are no satellites, widths or intensities. Few atoms lie beside a dilute defect, so a shift doesn't show that its peak could be seen. A small v is a vacancy.", "lab_check": "This method missed its lab check, whose mark was a mean miss of 25%. On 36 shifts of a host's atom with one or two known bonds changed, r²SCAN's mean miss was 0.63 eV, or 56% of the measured shifts' mean size (59% in HSE06 and 52% in PBEsol). Of the 34 that were measured at 0.3 eV or more, it gave 33 the right sign and 1 almost no shift, but it gave the smaller shift of Si–H in silicon the wrong sign. All are lines of O, C, Si, Ge or As, so no metal's line was checked, and none was measured at a lone defect in a bulk crystal. They are of the same bond at a surface, at an interface or in a film, where its strain, screening and charge differ. Our shift was too large in 13 of the 14 where our defect was charged (mostly O–H), and too small in 15 of the 22 where it was neutral. On 6 shifts between two forms of a guest, mostly in heavily doped or implanted samples, r²SCAN's mean miss was 2.55 eV (89%), with every sign right. Most of that miss is from two shifts in SiO₂ between forms of opposite charge, which it made about 2.5 times too large.", "known_error": "In our tests in r²SCAN, a cell about twice as large moved 35 shifts at 16 charged defects by a mean 0.02 eV (1.5% of their mean size) and at most 0.08, and 12 shifts at 6 neutral ones by a mean 0.04 eV (6%) and at most 0.15, at a deep defect in silicon. A cutoff of 600 eV with harder PAW files for the light elements moved 20 shifts by a mean 0.01 eV (0.7%). Like atoms' core levels in the perfect cells differ by up to 0.04 eV, and mostly by under 0.01, so a shift of under 0.1 eV means little. Searching 47 defects again, with three times the random moves, found a state that was over 0.1 eV lower at 5 of their 154 stable charges (3%), all in oxides.", "notes": ["Hf's own line isn't given, as this defect is the reference for Hf's other forms in this crystal.", "With one k-point, atoms that should be alike beside a deep defect in silicon can differ in their places and shifts, and the most shifted of them is the one given. This host's narrow gap probably gives it the same error.", "This PAW file for As freezes the shallow 3d shell that holds the hole, which can put its shifts off, above all beside O or F. "], "lines": [{"line": "As 3d", "atom": "As2", "which": "the As whose bonds the defect changes most, or one of several such, which is on or near a site of its own, 2.6 Å from the nearest part of the defect", "neighbours_in_r²SCAN": "3 Ga at 2.48 Å and 1 Hf at 2.57 Å", "Bader_charge_in_r²SCAN_e": -0.92, "against": "the line of As in the perfect crystal", "shift_eV": {"r²SCAN": 0.12, "HSE06": 0.14, "PBEsol": 0.1}, "agreement_between_methods": "The three methods don't settle the sign, as at least one is within 0.1 eV of zero. They span 0.04 eV, or 33% of their mean size.", "parts_in_r²SCAN_eV": {"initial_state": 0.05, "screening": 0.07}, "alignment_and_images_included_in_r²SCAN_eV": 0.19, "reference_sites_in_r²SCAN": [{"neighbours": "4 Ga at 2.45 Å", "Bader_charge_e": -0.67}]}, {"line": "Ga 2p", "atom": "Ga8", "which": "of the Ga at and around the defect, the one with the largest initial-state shift, which is on or near a site of its own, 4.1 Å from the nearest part of the defect", "neighbours_in_r²SCAN": "4 As at 2.44 to 2.48 Å", "Bader_charge_in_r²SCAN_e": 0.67, "against": "the line of Ga in the perfect crystal", "shift_eV": {"r²SCAN": 0.27, "HSE06": 0.28, "PBEsol": 0.25}, "agreement_between_methods": "The three methods agree on the sign. They span 0.03 eV, or 11% of their mean size.", "parts_in_r²SCAN_eV": {"initial_state": 0.28, "screening": -0.01}, "alignment_and_images_included_in_r²SCAN_eV": 0.18, "reference_sites_in_r²SCAN": [{"neighbours": "4 As at 2.45 Å", "Bader_charge_e": 0.67}]}, {"line": "As 3d", "atom": "As18", "which": "of the As at and around the defect, the one with the largest initial-state shift, which is on or near a site of its own, 4.7 Å from the nearest part of the defect", "neighbours_in_r²SCAN": "4 Ga at 2.45 to 2.46 Å", "Bader_charge_in_r²SCAN_e": -0.66, "against": "the line of As in the perfect crystal", "shift_eV": {"r²SCAN": 0.22, "HSE06": 0.22, "PBEsol": 0.2}, "agreement_between_methods": "The three methods agree on the sign. They span 0.02 eV, or 9% of their mean size.", "parts_in_r²SCAN_eV": {"initial_state": 0.22, "screening": 0.0}, "alignment_and_images_included_in_r²SCAN_eV": 0.18, "reference_sites_in_r²SCAN": [{"neighbours": "4 Ga at 2.45 Å", "Bader_charge_e": -0.67}]}], "structure_in_r²SCAN": {"shape": "One Hf lies on a 4-fold site of Ga, with 4 As at 2.57 Å.", "largest_force_eV_per_Å": 0.02, "nearest_and_most_shifted_atoms": {"columns": "atom, x, y and z (Å from the defect's middle), Bader charge (e), and initial-state shift (eV; As 3d and Ga 2p) from its own site in the perfect crystal, or for one of the defect's own atoms from its reference. The initial-state shifts of Ga are rough here, with the d shell frozen, which has moved them by up to 0.6 eV, or more than their size", "rows": ["Hf1 0.000 0.000 0.000 +1.76 –", "As2 -1.485 1.486 -1.484 -0.92 +0.05", "As3 1.479 1.497 1.480 -0.92 +0.06", "As4 1.480 -1.479 -1.497 -0.92 +0.06", "As5 -1.498 -1.479 1.480 -0.92 +0.06", "Ga6 2.870 -0.013 2.870 +0.67 +0.29", "Ga7 0.013 -2.870 2.871 +0.67 +0.29", "Ga8 2.871 -2.870 0.013 +0.67 +0.29", "Ga9 -0.031 -2.870 -2.884 +0.67 +0.29", "Ga10 2.871 2.885 -0.030 +0.67 +0.29", "Ga11 -2.886 -2.869 -0.030 +0.67 +0.29", "Ga12 -0.031 2.885 2.871 +0.67 +0.29", "Ga13 2.870 0.031 -2.886 +0.67 +0.29", "Ga14 -2.886 0.031 2.871 +0.67 +0.29", "Ga15 -2.882 -0.013 -2.882 +0.67 +0.29", "Ga16 0.013 2.884 -2.882 +0.67 +0.29", "Ga17 -2.884 2.883 0.014 +0.67 +0.29", "As18 4.256 1.426 -1.426 -0.66 +0.22"]}, "primitive_cell_Å": ["2.8340 -2.8341 0.0000", "-2.8340 0.0000 -2.8340", "2.8340 2.8341 0.0000"], "supercell_matrix": [[3, 6, 3], [3, 0, 3], [3, 0, -3]], "nearest_image_Å": 17}, "run_times": ["r²SCAN relaxation in VASP, with core levels and a triplet's single point (216 atoms): 2,064 s on 16 vCPUs (AMD EPYC).", "r²SCAN relaxation of the perfect cell in VASP, with core levels (216 atoms): 655 s on 16 vCPUs (AMD EPYC).", "r²SCAN single point in VASP, and its Bader charges in critic2, 2 runs (216 atoms): 702 to 976 s each on 16 vCPUs (AMD EPYC).", "r²SCAN single points without a core hole and with each, in VASP, from a semilocal warm-up, 4 runs (216 atoms): 730 to 1,392 s each on 16 vCPUs (AMD EPYC).", "HSE06 single point without a core hole, in VASP, from a semilocal warm-up, 4 runs (216 atoms): 1,531 to 2,547 s each on 16 vCPUs (AMD EPYC).", "HSE06 single point with a core hole, in VASP, from a semilocal warm-up, 5 runs (216 atoms): 1,613 to 2,820 s each on 16 vCPUs (AMD EPYC, Intel Xeon).", "PBEsol single points without a core hole and with each, in VASP, from a semilocal warm-up, 4 runs (216 atoms): 564 to 828 s each on 16 vCPUs (AMD EPYC).", "PBEsol single point without a core hole, in VASP, from a semilocal warm-up (216 atoms): 140 s on 16 vCPUs (Intel Xeon)."]}